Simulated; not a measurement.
{"formula": "Co2FeIn", "space_group": "Fm-3m", "property": "relaxed structure and formation energy", "method": {"name": "r²SCAN", "program": "dft", "known_error": "On magnetic metals in our tests, it missed measured formation enthalpies by 0.08 eV per atom and volumes by 2% on average. Its competing phases and elements may have used any of our builds. Put on one zero, their energies agreed within 0.13 meV per atom in nine of ten, but about one magnetic run in fifty ended in another state."}, "notes": ["A learned potential took the relaxation's first steps, and DFT finished it. No distortion of lower symmetry was looked for, except any that an order of spins or orbitals brings, so the crystal may be unstable against one.", "The hull is built from a list of measured and predicted phases of these elements, in the same method. Most of those were relaxed by a learned potential and then loosely by DFT, which in a few left the potential's cell as it was.", "In our tests the cohesive energies of 22 transition metals missed by 0.4 eV per atom on average, and a compound carries its elements' errors in proportion.", "The states at the Fermi level are averaged over about 0.1 eV.", "Our list of phases has no other structure of this formula, so none was compared.", "r²SCAN puts the magnetic metals Cr, Fe and Co too low in energy beside many of their compounds, so one that has been made can seem unstable, most of all where that element is among its competing phases. In our tests, the formation energies of CoSb, Co₂P, Zr₂Co, HfCo₂, FeGe, FeSi and Cr₃Si lay about 0.1 to 0.2 eV per atom above measured ones, but those of Pt's alloys with Cr or Fe (CrPt₃, FePt, FePt₃ and Fe₃Pt) lay about as far below.", "r²SCAN can give a metal moments that are too large, or that the real one lacks, and can choose the wrong order."], "values": {"formation_energy_eV_per_atom": 0.036, "energy_above_hull_meV_per_atom": 150, "cohesive_energy_eV_per_atom": 4.09, "band_gap_eV": 0.0, "states_at_fermi_level_per_eV_per_atom": 0.6, "unenhanced_sommerfeld_coefficient_mJ_per_K2_per_mol_of_atoms": 1.42, "density_g_per_cm3": 9.14, "volume_Å3_per_atom": 13.11, "magnetic_order": "ferromagnetic", "kind_of_order_is_decided_in_this_method": true, "net_moment_μB_per_formula_unit": 5.51, "dimensions_of_bonding": 3, "is_polar": false, "nearest_neighbours_Å": {"Co–Fe": 2.57, "Co–In": 2.57}, "neighbours": {"Co": "4 Fe at 2.57 Å, 4 In at 2.57 Å and 6 Co at 2.97 Å", "Fe": "8 Co at 2.57 Å and 6 In at 2.97 Å", "In": "8 Co at 2.57 Å and 6 Fe at 2.97 Å"}, "lowest_mixture_of_other_formulas": [{"formula": "Fe3Co4", "space_group": "I4/mmm", "share_of_atoms": 0.583, "formation_energy_eV_per_atom": -0.189, "structure_is_from": "Alexandria"}, {"formula": "CoIn3", "space_group": "P4_2/mnm", "share_of_atoms": 0.333, "formation_energy_eV_per_atom": -0.011, "structure_is_from": "the Materials Project"}, {"formula": "Co", "share_of_atoms": 0.083}], "energy_above_that_mixture_meV_per_atom": 150}, "measured": ["Measured: volume 11.67 Å³/atom (diffraction)."], "structure": {"cell": {"a": 5.941}, "sites": [["Co", "8c", 0.25, 0.25, 0.25], ["Fe", "4a", 0, 0, 0], ["In", "4b", 0.5, 0.5, 0.5]], "relaxed_in": "r²SCAN", "before_relaxation": {"source": "a calculated one from the Open Quantum Materials Database", "space_group": "Fm-3m", "cell": {"a": 5.943}, "sites": [["Co", "8c", 0.25, 0.25, 0.25], ["Fe", "4a", 0, 0, 0], ["In", "4b", 0.5, 0.5, 0.5]]}}, "notes_on_the_results": {"notes": ["The formation energy is relative to ferromagnetic fcc Co (lower in r²SCAN than its usual form), ferromagnetic bcc Fe and tetragonal In.", "The relaxed crystal is itself among the listed phases, one from the Materials Project, and the Materials Project or the COD lists a sample in its space group."]}, "run_times": {"relaxation_and_ground_state": ["The learned potential PET-OMat, first guess at the structure, which DFT may not use (4 atoms): 13 s on 4 vCPUs (AMD EPYC).", "r²SCAN single point, 10 runs: from 4 s (4 atoms, 6×6×6 k-mesh, spin-polarised) to 23 s (8 atoms, 864 k-points, spin-polarised) on 4 vCPUs (Intel Xeon), summing to 2.0 min.", "r²SCAN single point, 2 runs (16 atoms, spin-polarised): 19 s (256 k-points, light settings) and 27 s (400 k-points) on 16 vCPUs (Intel Xeon).", "r²SCAN relaxation (4 atoms, 9×9×9 k-mesh, spin-polarised, 4 steps): 10 s on 4 vCPUs (Intel Xeon).", "r²SCAN relaxation, 4 runs (spin-polarised): from 9 s (8 atoms, 392 k-points, 6 steps) to 26 s (16 atoms, 200 k-points, 6 steps) on 16 vCPUs (Intel Xeon), summing to 64 s.", "r²SCAN single point with band energies (4 atoms, 16×16×16 k-mesh, bands at 145 k-points, spin-polarised): 17 s on 4 vCPUs (Intel Xeon).", "Together these used 40 vCPU-minutes."]}}